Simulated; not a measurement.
{"formula": "Cu12Mo3O16(SO4)5", "space_group": "Pm", "property": "magnetic ground state among collinear orders", "method": {"name": "r²SCAN", "program": "dft", "known_error": "On insulators without a U in our tests, it told rightly whether a magnet has a net moment or is an antiferromagnet in 124 of 135, missed measured ordered moments by 0.4 μB on average, and gave an order to 9 of 22 that really have none. Its competing phases and elements may have used any of our builds. Put on one zero, their energies agreed within 0.13 meV per atom in nine of ten, but about one magnetic run in fifty ended in another state."}, "notes": ["The moments are spins alone, and a site's is that within a sphere whose radius is about 0.4 of its atom's shortest bond.", "A label such as Cu1 counts that element's sites, in the structure's order."], "caution": "Some of these results are doubtful; see the notes after them.", "values": {"magnetic_order": "ferrimagnetic", "kind_of_order_is_decided_in_this_method": true, "net_moment_μB_per_formula_unit": 2.0, "magnetisation_T": 0.035, "site_moments_μB": {"Cu1": 0.66, "Cu2": 0.68, "Cu3": 0.65, "Cu4": -0.67, "Cu5": -0.66, "Cu6": -0.68, "Cu7": 0.66, "Cu8": 0.68, "Cu9": [0.65, -0.65], "Cu10": [0.66, -0.63], "O1": 0.04, "O3": 0.03, "O4": 0.05, "O6": -0.03, "O7": 0.04, "O9": -0.05, "O10": 0.19, "O11": -0.04, "O12": 0.03, "O15": -0.03, "O16": 0.04, "O17": -0.04, "O19": 0.05, "O21": [0.04, -0.04], "O22": [0.04, -0.04], "O23": -0.05, "O24": 0.05, "O25": [0.04, -0.04], "O26": [0.04, -0.04], "O27": 0.05, "O28": 0.05}, "list_of_orders": [{"order": "the ground state's order (spins opposed in half of the Cu3–Cu9 pairs at 3.00 Å, half of the Cu10–Cu7 pairs at 3.06 Å, half of the Cu1–Cu10 pairs at 3.07 Å, half of the Cu10–Cu2 pairs at 3.07 Å and none of the Cu1–Cu3 pairs at 4.14 Å)", "energy_meV_per_magnetic_atom": -7.3}, {"order": "spins opposed in none of the Cu3–Cu9 pairs at 3.00 Å, half of the Cu10–Cu7 pairs at 3.06 Å, half of the Cu1–Cu10 pairs at 3.07 Å, half of the Cu10–Cu2 pairs at 3.07 Å and all of the Cu1–Cu3 pairs at 4.14 Å", "energy_meV_per_magnetic_atom": -2.4}, {"order": "spins opposed in none of the Cu3–Cu9 pairs at 3.00 Å, none of the Cu10–Cu7 pairs at 3.06 Å, none of the Cu1–Cu10 pairs at 3.07 Å, none of the Cu10–Cu2 pairs at 3.07 Å and all of the Cu1–Cu3 pairs at 4.14 Å", "energy_meV_per_magnetic_atom": -0.6}, {"order": "parallel spins", "energy_meV_per_magnetic_atom": 0}, {"order": "spins opposed in all of the Cu3–Cu9 pairs at 3.00 Å, none of the Cu10–Cu7 pairs at 3.06 Å, none of the Cu1–Cu10 pairs at 3.07 Å, none of the Cu10–Cu2 pairs at 3.07 Å and all of the Cu1–Cu3 pairs at 4.14 Å", "energy_meV_per_magnetic_atom": 0.5}]}, "structure": {"cell": {"a": 7.386, "b": 6.787, "c": 13.359, "beta": 90.13}, "sites": [["Cu", "1a", 0, 0, 0], ["Cu", "1a", 0.1456, 0, 0.2157], ["Cu", "1a", 0.4702, 0, 0.8344], ["Cu", "1a", 0.6462, 0, 0.619], ["Cu", "1b", 0.161, 0.5, 0.5058], ["Cu", "1b", 0.4716, 0.5, 0.1168], ["Cu", "1b", 0.6658, 0.5, 0.3332], ["Cu", "1b", 0.9897, 0.5, 0.7285], ["Cu", "2c", 0.3179, 0.2507, 0.6699], ["Cu", "2c", 0.8168, 0.2537, 0.1612], ["Mo", "1a", 0.0612, 0, 0.4729], ["Mo", "1a", 0.5612, 0, 0.3629], ["Mo", "1b", 0.5675, 0.5, 0.8664], ["S", "1a", 0.4915, 0, 0.0744], ["S", "1a", 0.9918, 0, 0.7627], ["S", "1b", 0.0808, 0.5, 0.9727], ["S", "1b", 0.1413, 0.5, 0.2595], ["S", "1b", 0.6482, 0.5, 0.5766], ["O", "1a", 0.0113, 0, 0.3454], ["O", "1a", 0.0686, 0, 0.865], ["O", "1a", 0.2913, 0, 0.0793], ["O", "1a", 0.3544, 0, 0.297], ["O", "1a", 0.4232, 0, 0.6935], ["O", "1a", 0.5095, 0, 0.4899], ["O", "1a", 0.559, 0, 0.9709], ["O", "1a", 0.7927, 0, 0.7607], ["O", "1a", 0.8548, 0, 0.538], ["O", "1a", 0.9251, 0, 0.1336], ["O", "1b", 0.0857, 0.5, 0.365], ["O", "1b", 0.1213, 0.5, 0.8649], ["O", "1b", 0.2095, 0.5, 0.6485], ["O", "1b", 0.2555, 0.5, 0.0269], ["O", "1b", 0.3412, 0.5, 0.2493], ["O", "1b", 0.5844, 0.5, 0.472], ["O", "1b", 0.6121, 0.5, 0.995], ["O", "1b", 0.7072, 0.5, 0.1917], ["O", "1b", 0.7745, 0.5, 0.8027], ["O", "1b", 0.8471, 0.5, 0.5845], ["O", "2c", 0.0601, 0.1773, 0.7098], ["O", "2c", 0.0677, 0.3227, 0.209], ["O", "2c", 0.1842, 0.2178, 0.5058], ["O", "2c", 0.4468, 0.2821, 0.832], ["O", "2c", 0.5611, 0.1766, 0.1272], ["O", "2c", 0.5748, 0.3234, 0.6284], ["O", "2c", 0.6855, 0.2173, 0.332], ["O", "2c", 0.9731, 0.3214, 0.0009]], "relaxed_in": "r²SCAN", "starting_structure": "a calculated one from the Materials Project"}, "ground_state": {"method": "r²SCAN", "program": "dft", "energy_above_hull_meV_per_atom": 10}, "notes_on_the_results": {"notes": ["By their coarse meshes of k-points, the list's energies can be several meV off.", "Spins are opposed in half of the Cu3–Cu9 pairs at 3.00 Å and in half of the Cu5–Cu9 pairs at 3.00 Å.", "This is the lowest state found from 46 collinear starts. The list's distances and energies, per Cu, are from rougher runs with fewer k-points, on the structure relaxed from parallel spins. With the two compared states relaxed and with the full k-points, this state lies 8.2 meV per Cu below parallel spins. The list leaves out further states, from −0.3 up.", "In its magnetic order, a distortion shifts atoms by up to 0.07 Å, which is averaged out in the structure that is given. Before that averaging, Cu1 has 5 O (2 at 1.87 to 1.88 and 3 at 2.10 to 2.40 Å); half of Cu10 has 6 O (4 at 1.90 to 2.02 and 2 at 2.47 to 2.52 Å) and half has 6 O (4 at 1.90 to 2.02 and 2 at 2.47 to 2.48 Å); half of Cu9 has 6 O (4 at 1.89 to 2.05 and 2 at 2.38 to 2.40 Å) and half has 6 O (4 at 1.89 to 2.04 and 2 at 2.37 to 2.43 Å).", "Without a U, the gap in r²SCAN of a compound with moments on an open d shell can be several times too narrow."]}}